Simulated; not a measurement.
{"formula": "Cu5Au2Ge", "space_group": "I4/mmm", "property": "Mössbauer parameters", "of": {"nucleus": "197Au"}, "method": {"name": "r²SCAN", "program": "dft", "known_error": "Those of linear gold(I) were 11 to 38% too small, and those of square-planar gold(III) up to 1.9 mm/s off, most of all where the measured one is near zero."}, "notes": ["Spin–orbit coupling is left out, which can move the gradients at and beside Au. In our tests it moved some heavy elements' by next to nothing, and Bi's in Bi₂Se₃ by over half."], "values": {"sites": {"Au": {"isomer_shift_mm_per_s": null, "quadrupole_splitting_mm_per_s": 0.4, "Vzz_1e21_V_per_m2": 3.78, "asymmetry": 0, "Vzz_axis": "along c"}}}, "structure": {"cell": {"a": 4.121, "c": 12.691}, "sites": [["Cu", "2a", 0, 0, 0], ["Cu", "8g", 0, 0.5, 0.1122], ["Au", "4e", 0, 0, 0.2458], ["Ge", "2b", 0, 0, 0.5]], "relaxed_in": "r²SCAN", "starting_structure": "a calculated one from the Alexandria database"}, "ground_state": {"method": "r²SCAN", "program": "dft", "energy_above_hull_meV_per_atom": 39, "magnetic_order": "none"}, "notes_on_the_results": {"notes": ["The parameters are for atoms at rest. Velocities are for the γ ray of 77.3 keV. The splitting has the sign of eQVzz, for the ground level's tabulated quadrupole moment Q of +547 mb (Stone, IAEA, INDC(NDS)-0833, 2021).", "At Au the isomer shift comes out as +1.11 mm/s.", "By Löwdin's projections in the DFT code, Au's d orbitals hold 9.76 electrons, and dxy + dx²−y² − (dxz + dyz)/2 − dz² is +0.01, with z along the axis of Vzz. These counts move charge from anions to cations, so they compare only between sites with like neighbours, and to about 0.03 electron. A positive imbalance makes Vzz more positive, but uneven p orbitals, which aren't counted, often outweigh it.", "The isomer shift is against a source in Pt, from the density at the nucleus by a straight line that is fitted to the measured shifts of 12 sites. It misses those by nearly a fifth of their range, so the shift isn't given as a value."]}, "run_times": {"this_property": ["r²SCAN single point with electric field gradients (8 atoms, 4,000 k-points): 2.0 min on 4 vCPUs (Intel Xeon).", "r²SCAN single point with electric field gradients on a coarser k-mesh as a check (8 atoms, 1,728 k-points): 68 s on 4 vCPUs (Intel Xeon).", "r²SCAN single point (8 atoms, 800 k-points): 25 s on 4 vCPUs (AMD EPYC).", "Together these used 14 vCPU-minutes."]}}